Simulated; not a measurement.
{"material": "amorphous La₉₅Hf₅ oxide", "family": "amorphous high-κ oxides", "design": {"base": "La", "second": "Hf", "second_percent": 5, "third": null, "third_percent": 0, "fourth": null, "fourth_percent": 0, "nitrogen": 0}, "nominal_atomic_percent": {"Hf": 1.98, "La": 37.62, "O": 60.4}, "method": "One cell of this glass, which learned potentials quenched from the melt and DFT then relaxed. One cell's values scatter about the glass's. Springs kept the hot anions from pairing. So fast a quench leaves more disorder than a real glass has, and the composition may really crystallise or unmix. VASP then calculated the cells in r²SCAN+rVV10 at one k-point, without spin. A cell counts as relaxed if no force is over 0.15 eV/Å. A learned potential proposes how the ions follow a strain or a field, and directions in which it slides are pinned. That can leave one cell's modulus a fifth too high. The moduli are Voigt's averages, an upper bound. Neighbours are counted within 1.32 times the cation's usual distance to its three nearest anions, and their means are over the cations. The mean bond length averages each kind of bond's median. The formation energy is from the elements' crystals and molecules, whose runs had their own cutoff and k-meshes, with no correction. The electrons' responses are plain r²SCAN's. The spectrum is of independent electrons on a finer mesh, with the empty bands raised by HSE06's shift. Tauc's line is fitted where α is 30,000 to 200,000 per cm, and no gap is given where it ends well below the cells' lowest transitions. The index is at 633 nm, from ε∞ in a finite field, with that spectrum's dispersion.", "check_against_measurements": {"summary": "Against measurements on dense films and bulk glasses of oxides and oxynitrides, this method's mean error, and its root-mean-square error in a change, were: density 1% low and 5% (45 cases); Young's modulus 18% low and 21% (29 cases); index 1% high and 3% (34 cases); dielectric constant κ 3% low and 37% (76 cases); Tauc gap 13% low and 23% (31 cases, and 1 with no value). Over amorphous materials of all sorts, they were 1% high and 2% for 50 bond lengths, and 1% high and 13% for 53 coordination numbers. No formation energy or thermal conductivity was compared.", "properties": {"density": {"bar": "met", "least_change_taken_as_resolved": "12%"}, "Young's modulus": {"bar": "missed, with an error in a change of 21% (23% among films), against a bar of 11% and 64% for predicting no change", "least_change_taken_as_resolved": "26%"}, "refractive index": {"bar": "missed, with an error in a change of 4.1% among films, against a bar of 3.5% and 19% for predicting no change", "least_change_taken_as_resolved": "7%"}, "dielectric constant κ": {"bar": "missed, with an error in a change of 37% (45% among films), against a bar of 15% and 90% for predicting no change", "least_change_taken_as_resolved": "57%"}, "Tauc gap": {"bar": "missed, with an error in a change of 23%, against a bar of 9% and 39% for predicting no change", "least_change_taken_as_resolved": "26%"}, "mean bond length": {"bar": "missed, with an error in a change of 2.7% among films, against a bar of 2% and 22% for predicting no change", "least_change_taken_as_resolved": "4%"}, "mean coordination number": {"bar": "missed, with an error in a change of 13% (15% among films), against a bar of 10% and 69% for predicting no change", "least_change_taken_as_resolved": "17%"}}}, "known_limit": "In the comparison with measurements, five of nine films with much La or Zr had a calculated κ of 1.6 to 1.8 times the measured one, though two of LaLuO₃ had a third too little. So a rise in κ that comes from adding either may not be real.", "atoms_in_the_cell": {"Hf": 2, "La": 38, "O": 61}, "density_g_per_cm3": 6.324, "youngs_modulus_gpa": 73.5, "mean_coordination": 6.3, "mean_bond_length_angstrom": 2.426, "formation_energy_ev_per_atom": -3.646, "static_dielectric_constant": 27.019, "refractive_index": 2.084, "tauc_gap_ev": 4.803, "bulk_modulus_gpa": 62.718, "shear_modulus_gpa": 28.168, "electronic_dielectric_constant": 4.2, "hse06_gap_between_levels_at_gamma_ev": 4.715, "failures": [], "structure_from_the_learned_potential": {"cubic_cell_side_angstrom": 12.017, "positions_angstrom": {"Hf": [[0.206, 0.752, 3.055], [1.771, 2.47, 5.724]], "La": [[7.347, 8.71, 10.393], [1.76, 9.829, 2.699], [2.059, 5.221, 7.832], [1.782, 0.704, 8.454], [10.953, 6.914, 7.349], [7.866, 6.807, 1.38], [7.634, 0.243, 9.142], [9.837, 10.129, 0.734], [4.146, 1.776, 11.002], [5.34, 5.899, 10.335], [3.943, 0.887, 3.256], [11.811, 6.808, 1.482], [10.021, 8.106, 4.331], [7.95, 9.184, 7.002], [1.62, 6.556, 4.539], [6.11, 3.439, 1.381], [10.178, 6.404, 10.388], [7.556, 5.397, 7.053], [1.353, 9.605, 6.334], [1.724, 7.824, 10.613], [0.223, 3.62, 11.12], [0.825, 0.156, 11.942], [9.449, 1.941, 1.472], [4.438, 7.856, 1.439], [4.336, 10.415, 9.842], [4.414, 7.905, 7.095], [4.984, 2.809, 7.383], [5.044, 11.554, 6.544], [7.617, 2.081, 4.926], [10.742, 10.085, 9.193], [7.972, 3.708, 10.394], [6.493, 11.578, 0.875], [5.138, 5.412, 4.088], [6.558, 9.782, 3.679], [10.454, 4.392, 4.025], [2.289, 3.847, 2.111], [10.596, 11.594, 5.837], [10.578, 3.091, 7.855]], "O": [[3.243, 5.976, 2.858], [4.419, 3.304, 3.105], [11.883, 1.971, 1.295], [6.353, 10.28, 8.543], [9.967, 7.731, 0.314], [0.384, 4.972, 2.725], [1.387, 7.268, 6.833], [2.034, 8.241, 0.892], [7.449, 9.089, 0.937], [3.983, 5.966, 5.967], [7.708, 6.375, 10.96], [0.275, 1.628, 9.934], [11.898, 7.963, 9.334], [10.472, 1.381, 3.864], [10.984, 9.095, 6.346], [1.618, 2.151, 3.722], [1.482, 4.395, 5.583], [0.125, 8.227, 3.287], [8.71, 10.045, 4.794], [9.175, 8.244, 8.947], [3.438, 1.227, 5.711], [5.478, 3.642, 11.13], [0.548, 6.046, 11.418], [0.236, 11.189, 7.698], [12.003, 4.77, 8.798], [4.337, 0.865, 8.607], [11.25, 6.16, 5.209], [9.003, 2.124, 9.143], [9.235, 3.542, 5.942], [2.075, 0.089, 2.042], [4.956, 1.353, 1.164], [0.16, 1.729, 6.548], [5.687, 5.811, 0.94], [5.942, 0.109, 4.279], [8.762, 7.158, 6.1], [9.261, 5.06, 8.547], [3.315, 6.599, 9.263], [8.568, 11.857, 1.735], [11.739, 10.295, 11.246], [5.794, 11.889, 10.811], [11.604, 11.213, 1.888], [0.58, 11.312, 4.525], [6.218, 4.307, 8.647], [2.639, 11.816, 10.562], [9.691, 6.246, 2.811], [7.639, 2.086, 0.095], [6.687, 1.183, 6.964], [6.235, 7.443, 3.204], [9.999, 4.228, 11.619], [8.737, 10.655, 10.676], [8.088, 3.284, 2.887], [6.277, 3.821, 5.598], [4.883, 8.367, 11.096], [6.306, 7.27, 8.206], [2.577, 2.944, 7.653], [5.821, 9.384, 5.83], [4.731, 10.161, 2.158], [9.171, 11.212, 7.658], [3.309, 10.084, 7.694], [2.671, 8.813, 4.582], [2.376, 3.091, 11.917]]}}, "structure_relaxed_by_dft": {"cubic_cell_side_angstrom": 12.018, "positions_angstrom": {"Hf": [[0.214, 0.761, 3.051], [1.769, 2.472, 5.731]], "La": [[7.354, 8.704, 10.39], [1.781, 9.837, 2.703], [2.064, 5.233, 7.821], [1.79, 0.703, 8.449], [10.956, 6.907, 7.342], [7.867, 6.796, 1.383], [7.625, 0.252, 9.152], [9.85, 10.125, 0.732], [4.147, 1.747, 11.011], [5.345, 5.893, 10.332], [3.945, 0.906, 3.262], [11.823, 6.817, 1.479], [10.019, 8.101, 4.328], [7.947, 9.184, 6.991], [1.619, 6.568, 4.529], [6.103, 3.428, 1.37], [10.189, 6.416, 10.389], [7.575, 5.39, 7.063], [1.341, 9.612, 6.332], [1.723, 7.845, 10.606], [0.233, 3.628, 11.134], [0.829, 0.163, 11.942], [9.446, 1.911, 1.499], [4.44, 7.85, 1.43], [4.334, 10.394, 9.844], [4.405, 7.905, 7.107], [4.986, 2.832, 7.37], [5.044, 11.558, 6.552], [7.633, 2.07, 4.94], [10.738, 10.094, 9.178], [7.986, 3.71, 10.408], [6.494, 11.552, 0.886], [5.139, 5.413, 4.091], [6.533, 9.769, 3.685], [10.455, 4.389, 4.012], [2.283, 3.846, 2.118], [10.582, 11.611, 5.82], [10.592, 3.084, 7.872]], "O": [[3.243, 5.981, 2.848], [4.416, 3.301, 3.109], [11.878, 1.99, 1.3], [6.337, 10.296, 8.528], [9.968, 7.742, 0.313], [0.369, 4.967, 2.706], [1.397, 7.274, 6.824], [2.034, 8.257, 0.887], [7.451, 9.077, 0.988], [4.008, 5.949, 5.996], [7.708, 6.371, 10.965], [0.312, 1.632, 9.951], [11.918, 7.982, 9.316], [10.473, 1.381, 3.872], [10.975, 9.093, 6.358], [1.614, 2.159, 3.729], [1.502, 4.4, 5.569], [0.123, 8.242, 3.278], [8.698, 10.033, 4.787], [9.175, 8.246, 8.95], [3.419, 1.203, 5.721], [5.475, 3.619, 11.124], [0.577, 6.043, 11.42], [0.228, 11.202, 7.692], [12.015, 4.771, 8.788], [4.364, 0.881, 8.621], [11.249, 6.164, 5.204], [9.0, 2.128, 9.152], [9.263, 3.547, 5.947], [2.066, 0.103, 2.05], [4.967, 1.345, 1.172], [0.145, 1.733, 6.536], [5.682, 5.795, 0.933], [5.929, 0.104, 4.272], [8.749, 7.16, 6.093], [9.267, 5.058, 8.568], [3.329, 6.617, 9.256], [8.558, 11.834, 1.746], [11.728, 10.33, 11.229], [5.789, 11.85, 10.824], [11.585, 11.242, 1.872], [0.574, 11.316, 4.518], [6.221, 4.311, 8.647], [2.639, 11.791, 10.56], [9.682, 6.256, 2.806], [7.661, 2.078, 0.091], [6.682, 1.199, 6.955], [6.232, 7.421, 3.213], [10.011, 4.264, 11.602], [8.723, 10.657, 10.684], [8.089, 3.286, 2.874], [6.296, 3.824, 5.592], [4.91, 8.36, 11.107], [6.304, 7.289, 8.224], [2.57, 2.945, 7.656], [5.808, 9.377, 5.836], [4.701, 10.137, 2.167], [9.154, 11.238, 7.646], [3.28, 10.109, 7.707], [2.687, 8.828, 4.587], [2.376, 3.058, 11.936]]}}, "run_times": ["melt and quench on the learned potential PET-MAD-S 1.6 (with VASP's single points, to correct its pressure), 6 runs (101 atoms): 9,635 to 20,998 s each on 4 vCPUs (AMD EPYC).", "r²SCAN+rVV10 relaxation in VASP, 6 runs (101 atoms): 928 to 5,171 s each on 16 vCPUs (AMD EPYC, Intel Xeon).", "r²SCAN response to a field in VASP, 4 runs (101 atoms): 2,495 to 6,378 s each on 16 vCPUs (AMD EPYC, Intel Xeon).", "r²SCAN+rVV10 force constants in VASP, 4 runs (101 atoms): 1,561 to 2,399 s each on 16 vCPUs (AMD EPYC, Intel Xeon).", "r²SCAN+rVV10 elastic constants in VASP, 6 runs (101 atoms): 4,560 to 8,221 s each on 16 vCPUs (AMD EPYC, Intel Xeon).", "HSE06 levels in VASP, 4 runs (101 atoms): 421 to 763 s each on 16 vCPUs (AMD EPYC, Intel Xeon).", "r²SCAN optical spectrum in VASP, 4 runs (101 atoms): 1,400 to 2,163 s each on 16 vCPUs (AMD EPYC, Intel Xeon).", "r²SCAN response to a field in VASP (again, by damped steps, as the Born charges had missed their sum rule) (101 atoms): 6,079 s on 16 vCPUs (AMD EPYC)."]}